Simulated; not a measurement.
{"formula": "Ta3In", "space_group": "P4/mmm", "property": "optical response and colour of a metal", "method": {"name": "r²SCAN", "program": "dft", "known_error": "In our tests on 21 metals, its reflectance near 633 nm missed the measured one by 4 percentage points in the median, but by 19 to 28 in copper, TiN and AuAl₂, and in an earlier test by 38 in VN."}, "notes": ["The spectrum is that of independent particles, without local fields or spin–orbit coupling. The free electrons' damping isn't calculated, but taken as 0.1 eV. The transitions between bands are smeared by 0.1 eV, and their lifetimes, which would smooth peaks and dips, are left out.", "A reflectance is a flat surface's at normal incidence, and the colour is that of its mirror reflection in daylight. They and ε are means over polarisations. The film is free-standing and has that mean ε, and the sunlight is AM1.5G. The sphere is far smaller than the wavelength, and a value for a range is a mean over photon energy. The dip is the lowest clear local minimum from 390 to 750 nm, and its place is only rough.", "The lowest plasmon is taken as the first energy at which ε₁ rises through zero with an ε₂ under 2, or under 5 if that zero is sharp. The strongest peak of energy loss can lie far higher. Over 8 eV ε₁ often grazes zero, so the plasmon can be many eV wide, and another zero could have counted. Its energy hasn't been tested against measurement."], "caution": "The crystal's structure or ground state is in some doubt; see the notes after the results.", "values": {"unscreened_plasma_energy_of_free_electrons_eV": 3.93, "least_unscreened_plasma_energy_over_polarisations_eV": 3.12, "polarisation_of_plasmon_and_onset": "across c", "lowest_plasmon_eV": 19.98, "interband_onset_eV": null, "reflectance_percent": {"450 nm": 52, "550 nm": 49, "633 nm": 54, "650 nm": 55}, "permittivity_at_633_nm": {"ε1": 2.7, "ε2": 23}, "dip_in_reflectance": {"wavelength_nm": 520, "reflectance_percent": 48}, "interband_ε2": {"0.5 eV": 32, "0.75 eV": 25, "1 eV": 28, "1.25 eV": 28, "1.5 eV": 35, "2 eV": 22, "3 eV": 22, "5 eV": 14}, "colour_CIELAB": {"L*": 76, "a*": 4, "b*": -1, "C*": 4}, "sunlight_absorbed_by_an_opaque_piece_percent": 44, "daylight_through_a_10_nm_film_percent": 22, "width_of_hyperbolic_range_eV": 0.0, "absorption_of_a_small_sphere_in_water_um2_per_um3": {"400 to 700 nm": 11, "700 to 1350 nm": 3.8}, "mean_interband_ε2_from_800_to_2500_nm": 29}, "structure": {"cell": {"a": 3.431, "c": 6.355}, "sites": [["Ta", "1a", 0, 0, 0], ["Ta", "2h", 0.5, 0.5, 0.2307], ["In", "1b", 0, 0, 0.5]], "relaxed_in": "r²SCAN", "starting_structure": "a calculated one from the Alexandria database"}, "ground_state": {"method": "r²SCAN", "program": "dft", "energy_above_hull_meV_per_atom": 6, "magnetic_order": "none"}, "notes_on_the_results": {"notes": ["The free electrons' plasma energy is 3.93 eV (4.3 across c and 3.1 along c). The plasmon is given for light polarised across c, where the crystal conducts best. That polarisation's ε₁ first rises through zero at 0.82 eV, but with an ε₂ of 28 that is too damped to count as a plasmon. The lowest zero that is sharp, or has little loss, is the plasmon at 19.98 eV.", "Up to 8 eV, the mean ε₂ of the transitions between bands has a local peak of 35 at 1.5 eV. For light polarised across c, the ε₂ of the transitions between bands is already over 1 at 0.3 eV, the lowest energy that is looked at, so no onset is given. A clear window, in which it stays under 1 just above the plasmon, is looked for only where the plasmon lies under 5 eV.", "At 633 nm, by axis, ε is 5.4 + 22i across c and −2.7 + 23i along c. Depending on the polarisation, it reflects 52% across c and 58% along c, a contrast of 6 points.", "The absorption of a small sphere of it in water has no strong, clear peak between 0.5 and 5 eV, but rises to 37 μm² per μm³ by 5 eV. The sphere's plasmon needs ε₁ near −3.5 and a small ε₂.", "From 3.16 eV to 4.18 eV, ε₁ is negative for one polarisation and positive for another, and that is the widest of several such stretches. But to count as hyperbolic it has to be larger in size than ε₂ in both, and no such range is 0.05 eV wide. Within that stretch it comes nearest at 3.53 eV, where ε is −3.1 + 18i across c and 3.1 + 18i along c.", "The remaining notes are on the crystal's structure and ground state.", "Learned potentials relaxed some other structures of this formula and put them higher, and DFT didn't calculate them, so one may still be lower."]}, "run_times": {"this_property": ["r²SCAN single point with independent-particle optics (4 atoms, 810 k-points, 38 empty bands): 5.2 min on 4 vCPUs (AMD EPYC)."]}}